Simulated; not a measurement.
{"reaction": "[Cu(C₄H₅NO₄)(H₂O)₂] + e⁻ ⇌ [Cu(C₄H₅NO₄)(H₂O)]⁻ + H₂O", "what": "Reduction of Cu(II) with 1 × L-aspartate, at a net charge of 0, to Cu(I), with no proton", "ligand": {"name": "L-aspartate", "as_a_neutral_molecule": "C₄H₇NO₄", "SMILES_without_its_movable_protons,_and_with_its_donors_numbered": "[NH2:1][C@@H](CC([O-:4])=[O:5])C([O-:2])=[O:3]"}, "about": "An equilibrium in water at 25 °C and infinite dilution, of the sort that decides what wet etches, cleans and polishes dissolve and keep in solution. A complex here has one central atom, and is given in its lowest form found, with whatever number of bound waters that has. Ions and ligands are crossed to fill series, so many of these species would really precipitate, polymerise or react further, or form too slowly to be seen, and none of that is considered.", "series": ["Reduction of M(II) with 1 × L-aspartate, at a net charge of 0, to M(I), with no proton", "Reduction of Cu(II) with 1 × L, at a net charge of 0, to Cu(I), with no proton", "Reduction of Cu(II) with n × L-aspartate, at a net charge of +2 − 2n, to Cu(I), with no proton", "Reduction of Cu(II) with 1 × L-aspartate, at a net charge of q, to Cu(I), with no proton"], "method": {"solvent": "There are two models of the water, both inside a continuum. The fuller one gives each solute 12 explicit outer waters, beyond any that are bound to its centre. The other has no outer waters. The continuum has no hydrogen bonds, and hydrates small or highly charged ions too weakly, so without outer waters a reaction that neutralises charge is often too favourable by many powers of ten.", "structures": "The learned potential OrbMol-v2, with a cheap continuum and corrections from DFT, searched the number of bound waters, the donors, the protons' places, the shape and the conformation. The lowest forms were then relaxed in B3LYP-D4 by PySCF, in C-PCM water with SMD's radii, with def2-SVP on H to F, def2-TZVP on heavier atoms (less the main groups' f functions), and diffuse functions on N, chalcogens and halogens. They were ranked by their free energy in ωB97M-V, the main method, less 8 kJ/mol for each bound water, which is our estimate of its gain from outer waters. The lowest was given outer waters, as were any close second and any likely form with one or two more bound waters, which may last only among outer ones. The lowest of those was then taken, by that method and the potential's vibrations, or by DFT's own where those were in doubt. It's used in every method. The model with no outer waters uses the form from which that cluster was begun, which needn't be its own lowest. Except under its clusters, a species is described below as it is with no outer waters.", "outer_waters": "The learned potential searched about 250 arrangements of the outer waters on that form, and B3LYP-D4 relaxed the whole of the likeliest cluster in which the solute keeps its protons and ligands. Its vibrations are from one-sided differences of DFT's forces, less the potential's estimate of their anharmonic error. A solute X has the chemical potential of X(H₂O)₁₂, less that of (H₂O)₁₂ at a twelfth of the liquid's concentration. One minimum so stands for the liquid's many arrangements. Bound waters may come off as it relaxes, which leaves more than 12 outer ones, and those further ones are subtracted at water's own chemical potential. The solute's conformation isn't searched again among the waters, so it may keep an inner hydrogen bond that they would really open. A free ligand, or an ion with only water's ligands, usually has the mean of two or three independent searches. Any CCSD(T) value with outer waters is ωB97M-V's, plus what CCSD(T) changes in the reaction without them, in which each proton is for this counted as H₃O⁺ less H₂O. There is none if a species has another form among the waters.", "free_energies": "All methods share the terms for nuclear motion: a rigid rotor with B3LYP-D4's unscaled harmonic vibrations, from differences of its forces, with Grimme's free-rotor entropy for modes under about 100 cm⁻¹. Small imaginary wavenumbers, which waters' nearly free turns often give, count as real. The terms include the spin's multiplicity and the symmetry number, which for a complex and its clusters is that of its donors on the nearest ideal polyhedron, halved if it's chiral and its ligand isn't. A linear complex has the whole molecule's, if that is larger. Other forms, conformers and orbital degeneracy aren't counted. Solutes are at 1 mol/L, and water is the pure liquid.", "energies": "Final energies are single points by PySCF, in the def2-TZVPD basis with density fitting, in SMD's continuum of water at 25 °C, with SMD18's radii for Br and I and at least 2 Å for each metal. Elements past Kr have def2's scalar-relativistic core potentials, and there is no other relativity, no spin–orbit coupling and no counterpoise correction. The second continuum is C-PCM, with 1.2 times the van der Waals radii (1.32 Å for H, and at least 2.4 Å for metals) and no surface tensions. The values in a vacuum are on the same structures. There most ions with two or more negative charges don't bind their last electrons, which only the basis holds in. Open shells are unrestricted. Several fillings of the centre's open shell were tried where its levels lie close.", "water": "With outer waters, a water molecule's chemical potential is the step from (H₂O)₁₂ to (H₂O)₁₃, by the means of about 16 searches of each. Without them, it's that of one molecule in the continuum, at 55.34 mol/L.", "protons": "With outer waters, the proton's chemical potential is calculated, as the step from (H₂O)₁₂ to H⁺(H₂O)₁₂. Without them it isn't calculated: its hydration free energy is −1112.5 kJ/mol, which Tissandier and colleagues derived from measurements (as given by Kelly, Cramer and Truhlar, J. Phys. Chem. B 111, 408).", "electrons": "The electron is at the standard hydrogen electrode, with H₂ gas at 1 bar calculated in the same method.", "properties": "Charges, spins and Wiberg's bond orders are of ωB97M-V's orbitals in SMD, in intrinsic atomic orbitals that are built on the free atoms' Hartree–Fock orbitals. The frontier levels are that calculation's too, where the lowest empty one is often a diffuse state, and the dipole is about the centre of mass.", "tests": "Of 464 species that were searched again with twice the starts, 13 came out over 14 kJ/mol lower with outer waters, which is 2.5 powers of ten in a constant, and 13 as much higher. The largest fall was 25 kJ/mol. Of 925 searches of outer waters on ions that had several, 1 ended over 25 kJ/mol above their middle one, or the lower of two. Such a stray is left out, but wouldn't be noticed in a complex with a ligand, which nearly always has only one. In 189 reactions with no outer waters, ωB97M-V/def2-QZVPPD was 2.9 kJ/mol from the main method on average (4.2% of their free energies' mean size). In 189 reactions with no outer waters, ωB97M-V by Psi4 was 0.9 kJ/mol from the main method on average (1.3% of their free energies' mean size).", "runs": "The runs below include those on rival forms, whose warnings needn't apply to the forms that are used."}, "results": [{"model": "with 12 outer waters", "equation": "[Cu(C₄H₅NO₄)(H₂O)₂] + e⁻ ⇌ [Cu(C₄H₅NO₄)(H₂O)]⁻ + H₂O", "known_error": "Against 76 potentials that were measured, or follow from measured constants, ωB97M-V's values with 12 outer waters were 0.20 V off on average (34% of their mean size), with a mean error of +0.12. The other methods' average misses were: PBE0-D3(BJ) 0.19, r²SCAN-D4 0.31, CCSD(T) 0.08 (on 12). Between like-charged cases that differ only in the ion or the ligand, the 104 changes were off by 35% of their measured mean size, and 96% of the 83 of 0.2 V or more had the right sign. Within one oxidation state, the 46 changes were off by 14% of their measured mean size, and 100% of the 35 of 0.2 V or more had the right sign. The check of ωB97M-V, whose marks were 0.3 V, 50% and 85%, was passed. For the 5 with this case's charges, the mean error was +0.05, with a standard deviation of 0.33. For the 12 with this ion, the mean error was −0.09, with a standard deviation of 0.09. Too few have this ligand to give an error for those.", "scatter": "Independent searches of one solute's outer waters scatter by about 6 kJ/mol, which here is a standard deviation of about 0.08 in the value.", "standard potential against the hydrogen electrode, in V": {"ωB97M-V": -0.09, "PBE0-D3(BJ)": -0.07, "r²SCAN-D4": -0.23}, "agreement": "The 3 methods agree in sign, and span 0.16. They share the structures and the model of the water, whose errors aren't in that spread."}, {"model": "with no outer waters", "equation": "[Cu(C₄H₅NO₄)(H₂O)₂] + e⁻ ⇌ [Cu(C₄H₅NO₄)(H₂O)]⁻ + H₂O", "known_error": "Against 76 potentials that were measured, or follow from measured constants, ωB97M-V's values with no outer waters were 0.47 V off on average (83% of their mean size), with a mean error of +0.43. The other methods' average misses were: PBE0-D3(BJ) 0.36, r²SCAN-D4 0.27, LC-ωPBE-D3(BJ) 0.44, CCSD(T) 0.29 (on 12). Between like-charged cases that differ only in the ion or the ligand, the 104 changes were off by 29% of their measured mean size, and 99% of the 83 of 0.2 V or more had the right sign. Within one oxidation state, the 46 changes were off by 18% of their measured mean size, and 100% of the 35 of 0.2 V or more had the right sign. The check of ωB97M-V, whose marks were 0.3 V, 50% and 85%, was missed. For the 5 with this case's charges, the mean error was +0.32, with a standard deviation of 0.23. For the 12 with this ion, the mean error was +0.38, with a standard deviation of 0.18. Too few have this ligand to give an error for those.", "standard potential against the hydrogen electrode, in V": {"ωB97M-V": 0.22, "PBE0-D3(BJ)": -0.01, "r²SCAN-D4": -0.21, "LC-ωPBE-D3(BJ)": 0.23}, "agreement": "The 4 methods differ in sign, and span 0.44, or 200% of ωB97M-V's value. They share the structures and the model of the water, whose errors aren't in that spread.", "in_another_continuum": {"ωB97M-V in C-PCM": 0.1}}], "free_energy's_parts_kJ_per_mol, with H₂ as the reductant": {"ωB97M-V energy in a vacuum": 1353.4, "ωB97M-V SMD solvation": -209.9, "the protons' cited hydration": -1112.5, "B3LYP-D4 nuclear motion, with spin and symmetry": -52.6, "total with no outer waters": -21.6, "ωB97M-V change to the model with outer waters": 29.9, "total with 12 outer waters": 8.3}, "species": [{"species": "[Cu(C₄H₅NO₄)(H₂O)₂]", "spin": "doublet", "spins_tried": ["doublet"], "ωB97M-V_⟨S²⟩": 0.752, "coordination_number": 5, "shape": "square pyramidal", "opposite_each_other": ["H₂O and carboxyl O (like atom 2) of C₄H₅NO₄", "H₂O and carboxyl O (like atom 4) of C₄H₅NO₄"], "bonds_to_the_centre": [{"donor": "carboxyl O (like atom 4) of C₄H₅NO₄", "B3LYP-D4_lengths_Å": [1.954], "ωB97M-V_bond_orders": [0.25]}, {"donor": "carboxyl O (like atom 2) of C₄H₅NO₄", "B3LYP-D4_lengths_Å": [1.999], "ωB97M-V_bond_orders": [0.22]}, {"donor": "amine N of C₄H₅NO₄", "B3LYP-D4_lengths_Å": [2.211], "ωB97M-V_bond_orders": [0.09]}, {"donor": "H₂O", "B3LYP-D4_lengths_Å": [2.031, 2.05], "ωB97M-V_bond_orders": [0.16, 0.15]}], "ωB97M-V_charges_e": {"Cu": 1.43, "C₄H₅NO₄": -1.62, "H₂O, on average": 0.09}, "ωB97M-V_spin_on_the_centre": 0.76, "most_positive_proton": {"on": "O", "ωB97M-V_charge_e": 0.44, "B3LYP-D4_bond_length_Å": 0.972}, "ωB97M-V_levels_eV": {"highest filled": -9.634, "lowest empty": -0.579}, "ωB97M-V_dipole_D": 21.99, "ωB97M-V_SMD_solvation_energy_kJ_per_mol": -242.8, "B3LYP-D4_zero_point_energy_kJ_per_mol": 395.4, "symmetry_number": 1, "searched": {"relaxations by the learned potential": 264, "constitutions ranked by DFT": 32, "forms that DFT began to relax": 9}, "other_forms": [{"form": "[Cu(C₄H₅NO₄)(H₂O)₄]", "spin": "doublet", "shape": "octahedral", "donors": {"amine N of C₄H₅NO₄": 1, "carboxyl O (like atom 4) of C₄H₅NO₄": 1, "H₂O": 4}, "free_energy_above_it_with_no_outer_waters_kJ_per_mol": {"ωB97M-V": 1.6, "PBE0-D3(BJ)": 3.1, "r²SCAN-D4": -0.9, "LC-ωPBE-D3(BJ)": 7.1}}, {"form": "[Cu(C₄H₅NO₄)(H₂O)₃]", "spin": "doublet", "shape": "square pyramidal", "donors": {"amine N of C₄H₅NO₄": 1, "carboxyl O (like atom 4) of C₄H₅NO₄": 1, "H₂O": 3}, "free_energy_above_it_with_no_outer_waters_kJ_per_mol": {"ωB97M-V": 2.0, "PBE0-D3(BJ)": -0.1, "r²SCAN-D4": -2.0, "LC-ωPBE-D3(BJ)": 2.1}}], "B3LYP-D4_harmonic_wavenumbers_cm⁻¹": "32 59 68 96 102 136 152 166 179 192 213 242 266 289 352 354 370 407 456 469 488 524 550 609 615 655 682 728 830 861 899 946 993 1014 1113 1166 1228 1329 1336 1353 1377 1405 1418 1575 1584 1598 1603 1638 3052 3070 3118 3489 3563 3738 3740 3812 3816", "B3LYP-D4_atoms_Å": "Cu 0.000 0.000 0.000; N 0.506 -2.066 0.604; C 1.574 -2.317 -0.375; C 0.981 -2.642 -1.754; C 0.106 -1.605 -2.463; O -0.314 -0.555 -1.847; O -0.201 -1.830 -3.647; C 2.509 -1.093 -0.470; O 1.981 0.060 -0.260; O 3.700 -1.262 -0.772; H 0.873 -2.109 1.557; H -0.221 -2.780 0.533; H 2.204 -3.172 -0.084; H 0.360 -3.550 -1.659; H 1.795 -2.904 -2.445; O 0.230 1.078 1.705; O -1.992 0.470 0.106; H -2.404 0.358 0.979; H -0.446 0.922 2.386; H 1.083 0.897 2.135; H -2.523 -0.065 -0.507", "forms_compared_with_outer_waters": {"about": "Each is from its own search, and as DFT left it. Their free energies are by ωB97M-V and the learned potential's vibrations, and are unsure by about 10 kJ/mol. ", "forms": [{"form": "[Cu(C₄H₅NO₄)(H₂O)₂]", "spin": "doublet", "shape": "square pyramidal", "donors": {"amine N of C₄H₅NO₄": 1, "carboxyl O (like atom 4) of C₄H₅NO₄": 1, "carboxyl O (like atom 2) of C₄H₅NO₄": 1, "H₂O": 2}, "free_energy_kJ_per_mol": 0}, {"form": "[Cu(C₄H₅NO₄)(H₂O)₃]", "spin": "doublet", "shape": "square pyramidal", "free_energy_kJ_per_mol": 7}]}, "its_clusters_with_outer_waters": [{"hydrogen_bonds_given_to_the_outer_waters": 5, "hydrogen_bonds_taken_from_them": 7, "ωB97M-V_charge_on_them_e": -0.07, "B3LYP-D4_bonds_to_the_centre_Å": {"amine N of C₄H₅NO₄": [1.996], "carboxyl O (like atom 2) of C₄H₅NO₄": [2.004], "carboxyl O (like atom 4) of C₄H₅NO₄": [2.301], "H₂O": [1.987, 2.008]}, "ωB97M-V_chemical_potential_less_that_with_no_outer_waters_kJ_per_mol": -56.7}], "the_first_cluster's_B3LYP-D4_atoms_Å": "Cu 0.000 0.000 0.000; N 0.136 -1.886 -0.638; C 1.273 -1.886 -1.581; C 0.809 -1.549 -3.002; C 0.087 -0.216 -3.172; O 0.089 0.613 -2.216; O -0.480 0.004 -4.278; C 2.333 -0.904 -1.059; O 1.996 -0.160 -0.071; O 3.455 -0.853 -1.596; H 0.327 -2.461 0.198; H -0.713 -2.251 -1.076; H 1.750 -2.878 -1.614; H 0.148 -2.351 -3.365; H 1.678 -1.540 -3.678; O 0.158 1.792 0.843; O -1.984 -0.042 0.308; H -2.323 0.887 0.402; H -0.691 2.289 0.765; H 0.867 2.340 0.387; H -2.469 -0.447 -0.474; O 1.962 3.237 -0.461; H 2.753 2.719 -0.743; H 1.429 3.359 -1.280; O 2.475 -1.123 2.517; H 2.243 -0.423 3.145; H 2.395 -0.705 1.634; O -2.414 2.598 0.425; H -3.032 3.102 0.975; H -2.540 2.906 -0.519; O -3.160 -1.077 -1.804; H -3.174 -0.361 -2.488; H -4.087 -1.328 -1.674; O -2.939 0.960 -3.622; H -2.044 0.711 -3.971; H -3.529 0.967 -4.391; O 0.180 3.256 -2.582; H 0.123 2.262 -2.548; H 0.481 3.471 -3.478; O -0.916 -1.924 -6.163; H -1.835 -2.197 -6.024; H -0.746 -1.251 -5.459; O 4.226 1.840 -1.333; H 4.045 0.874 -1.384; H 4.953 1.923 -0.697; O 0.439 -3.025 2.106; H 1.136 -2.368 2.326; H -0.409 -2.572 2.314; O -2.567 3.305 -2.151; H -2.784 2.498 -2.673; H -1.609 3.442 -2.335; O 4.259 -2.647 -3.550; H 5.157 -2.900 -3.290; H 3.964 -2.021 -2.849; O -2.020 -1.744 2.530; H -2.080 -1.100 1.790; H -2.049 -1.204 3.334"}, {"species": "[Cu(C₄H₅NO₄)(H₂O)]⁻", "spin": "singlet", "coordination_number": 3, "shape": "T-shaped", "opposite_each_other": ["H₂O and amine N of C₄H₅NO₄"], "bonds_to_the_centre": [{"donor": "amine N of C₄H₅NO₄", "B3LYP-D4_lengths_Å": [1.96], "ωB97M-V_bond_orders": [0.25]}, {"donor": "carboxyl O (like atom 4) of C₄H₅NO₄", "B3LYP-D4_lengths_Å": [2.202], "ωB97M-V_bond_orders": [0.07]}, {"donor": "H₂O", "B3LYP-D4_lengths_Å": [1.981], "ωB97M-V_bond_orders": [0.17]}], "ωB97M-V_charges_e": {"Cu": 0.7, "C₄H₅NO₄": -1.8, "H₂O": 0.1}, "most_positive_proton": {"on": "O", "ωB97M-V_charge_e": 0.44, "B3LYP-D4_bond_length_Å": 0.971}, "ωB97M-V_levels_eV": {"highest filled": -8.175, "lowest empty": 0.692}, "ωB97M-V_dipole_D": 21.3, "ωB97M-V_SMD_solvation_energy_kJ_per_mol": -421.9, "B3LYP-D4_zero_point_energy_kJ_per_mol": 327.2, "symmetry_number": 1, "searched": {"relaxations by the learned potential": 264, "constitutions ranked by DFT": 32, "forms that DFT began to relax": 9}, "other_forms": [{"form": "[Cu(C₄H₅NO₄)(H₂O)₂]⁻", "spin": "singlet", "shape": "seesaw", "donors": {"amine N of C₄H₅NO₄": 1, "carboxyl O (like atom 4) of C₄H₅NO₄": 1, "H₂O": 2}, "free_energy_above_it_with_no_outer_waters_kJ_per_mol": {"ωB97M-V": 4.7, "PBE0-D3(BJ)": 4.2, "r²SCAN-D4": 0.6, "LC-ωPBE-D3(BJ)": 8.0}}, {"form": "[Cu(C₄H₆NO₄)(OH)]⁻", "spin": "singlet", "shape": "linear", "donors": {"amine N of C₄H₆NO₄": 1, "OH": 1}, "the_ligands'_movable_protons_are_on": {"carboxyl O (like atom 2)": 1}, "free_energy_above_it_with_no_outer_waters_kJ_per_mol": {"ωB97M-V": 12.5, "PBE0-D3(BJ)": 0.1, "r²SCAN-D4": -1.9, "LC-ωPBE-D3(BJ)": 5.9}}], "B3LYP-D4_harmonic_wavenumbers_cm⁻¹": "33 38 50 68 99 109 114 139 198 265 325 341 372 403 455 521 531 564 584 594 641 717 827 858 908 943 1022 1088 1108 1187 1234 1329 1341 1353 1394 1432 1441 1560 1564 1586 1587 3022 3045 3126 3476 3539 3751 3822", "B3LYP-D4_atoms_Å": "Cu 0.000 0.000 0.000; N -1.863 -0.233 -0.561; C -2.168 -1.646 -0.892; C -1.298 -2.159 -2.043; C 0.162 -2.502 -1.723; O 0.722 -1.951 -0.722; O 0.746 -3.304 -2.496; C -2.115 -2.537 0.370; O -2.088 -3.782 0.178; O -2.154 -1.969 1.494; H -2.093 0.355 -1.367; H -2.482 0.069 0.195; H -3.218 -1.706 -1.233; H -1.284 -1.400 -2.844; H -1.766 -3.050 -2.482; O 1.678 0.684 0.800; H 1.806 1.646 0.801; H 2.486 0.312 0.410", "its_clusters_with_outer_waters": [{"hydrogen_bonds_given_to_the_outer_waters": 3, "hydrogen_bonds_taken_from_them": 8, "ωB97M-V_charge_on_them_e": -0.34, "B3LYP-D4_bonds_to_the_centre_Å": {"amine N of C₄H₅NO₄": [1.954], "carboxyl O (like atom 4) of C₄H₅NO₄": [2.557], "H₂O": [1.942]}, "ωB97M-V_chemical_potential_less_that_with_no_outer_waters_kJ_per_mol": -43.0}], "the_first_cluster's_B3LYP-D4_atoms_Å": "Cu 0.000 0.000 0.000; N -1.653 -0.415 -0.955; C -2.164 -1.777 -0.685; C -1.344 -2.809 -1.467; C 0.137 -2.835 -1.101; O 0.450 -2.516 0.077; O 0.975 -3.176 -1.990; C -2.214 -2.069 0.826; O -2.597 -3.222 1.169; O -1.906 -1.157 1.642; H -1.525 -0.288 -1.968; H -2.351 0.275 -0.667; H -3.207 -1.858 -1.035; H -1.460 -2.634 -2.545; H -1.744 -3.815 -1.266; O 1.511 0.824 0.901; H 1.271 0.984 1.861; H 2.354 0.290 0.873; O -0.598 -0.022 -3.762; H -0.281 -0.895 -4.111; H -0.984 0.435 -4.523; O 3.120 -1.407 -1.886; H 2.686 -0.604 -2.268; H 2.413 -2.094 -1.881; O 0.400 -2.451 -4.520; H 0.622 -2.785 -3.609; H 1.255 -2.335 -4.960; O -1.529 -4.021 3.609; H -0.897 -3.295 3.772; H -1.961 -3.753 2.763; O 1.819 2.833 -0.979; H 2.671 3.284 -0.880; H 1.759 2.222 -0.209; O 2.240 -2.628 2.062; H 1.657 -2.709 1.268; H 2.897 -1.965 1.770; O 0.564 1.166 3.362; H -0.335 1.412 3.041; H 0.468 0.206 3.571; O 0.106 -1.579 3.517; H -0.590 -1.456 2.831; H 0.891 -1.927 3.028; O 1.934 0.839 -2.946; H 1.867 1.562 -2.282; H 1.010 0.625 -3.209; O -1.983 1.503 2.242; H -1.947 2.059 1.450; H -2.008 0.576 1.902; O -4.094 -4.910 -0.366; H -4.832 -5.135 0.219; H -3.538 -4.285 0.163; O 3.688 -0.680 0.630; H 3.542 -0.976 -0.315; H 4.559 -0.258 0.652"}], "run_times": ["a search by a learned potential (OrbMol-v2, with a cheap continuum), with single points and forces by B3LYP-D4 in C-PCM water in PySCF, 2 runs (24 to 30 atoms): 697 to 1,133 s each on 16 vCPUs (AMD EPYC).", "relaxation of the likeliest forms by B3LYP-D4 in C-PCM water, in PySCF, 2 runs (27 atoms): 276 to 1,167 s each on 16 vCPUs (AMD EPYC, Intel Xeon).", "a search by a learned potential (OrbMol-v2, with a cheap continuum), with single points by B3LYP-D4 in C-PCM water in PySCF (3 atoms): 18 s on 8 vCPUs (AMD EPYC).", "relaxation of the likeliest forms by B3LYP-D4 in C-PCM water, in PySCF (3 atoms): 17 s on 4 vCPUs (AMD EPYC).", "vibrations by B3LYP-D4 in C-PCM water, in PySCF, 2 runs (2 to 3 atoms): 5 to 7 s each on 4 vCPUs (AMD EPYC).", "def2-TZVPD single points in PySCF, in four functionals in SMD water, and in ωB97M-V also in C-PCM and a vacuum, 8 runs (2 to 24 atoms): 5 to 2,309 s each on 4 vCPUs (AMD EPYC, Intel Xeon).", "def2-TZVPD single points in PySCF, in four functionals in SMD water, and in ωB97M-V also in C-PCM and a vacuum, 2 runs (27 atoms): 1,273 to 1,347 s each on 8 vCPUs (AMD EPYC, Intel Xeon).", "vibrations by B3LYP-D4 in C-PCM water, in PySCF, 5 runs (18 to 24 atoms): 259 to 1,107 s each on 16 vCPUs (AMD EPYC).", "vibrations by B3LYP-D4 in C-PCM water, in PySCF (27 atoms): 964 s on 32 vCPUs (Intel Xeon).", "a search of outer waters by a learned potential (OrbMol-v2, with a cheap continuum), 4 runs (54 to 63 atoms): 783 to 1,564 s each on 32 vCPUs (AMD EPYC, Intel Xeon).", "relaxation with outer waters by B3LYP-D4 in C-PCM water, in PySCF, 2 runs (57 to 63 atoms): 1,173 to 1,475 s each on 32 vCPUs (AMD EPYC).", "def2-TZVPD single points in PySCF, in three functionals in SMD water, 4 runs (54 to 63 atoms): 800 to 1,852 s each on 32 vCPUs (AMD EPYC, Intel Xeon).", "vibrations with outer waters by B3LYP-D4 in C-PCM water, in PySCF, 6 runs (54 to 57 atoms): 2,243 to 5,300 s each on 32 vCPUs (AMD EPYC, Intel Xeon).", "relaxation of the likeliest forms by B3LYP-D4 in C-PCM water, in PySCF (24 atoms): 1,024 s on 8 vCPUs (Intel Xeon).", "relaxation with outer waters by B3LYP-D4 in C-PCM water, in PySCF, 2 runs (54 to 57 atoms): 830 to 1,040 s each on 16 vCPUs (AMD EPYC, Intel Xeon).", "relaxation by B3LYP-D4 in C-PCM water, in PySCF (2 atoms): 17 s on 4 vCPUs (AMD EPYC)."]}